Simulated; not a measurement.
{"step": "Mo(HBr)(NH)Br2* → Mo(NH)Br2* + HBr*", "face": "β-Mo₂N(001)", "about": "Part of a network of reactions for the thermal atomic layer deposition of Mo2N on itself. The slab was cut from the crystal at rev-vdW-DF2's lattice (a = 4.244, c = 7.987 Å), and is 10.3 Å thick, with its lowest 67% of atoms held and Mo and N outermost. In rev-vdW-DF2 it had the lowest surface energy of 12 endings with the film's own formula, of 8 low-index faces that aren't polar, each in its smallest cell. In rev-vdW-DF2's tests of this slab with Cl, CO and an adatom, a finer k-mesh than the energies' moved an energy of adsorption by up to 0.03 eV (1.3%), a wider cell (where the site was the same) by 0.01 eV (0.4%), and more held layers by 0.01 eV (0.6%), where the percentages are of those energies' mean size. In rev-vdW-DF2 3.5% of the bulk crystal's phonon modes are imaginary, down to 125i cm⁻¹, so it may distort, though this slab didn't. By that functional's static energies this ending would take up more N wherever the film is stable, so a lone fragment here binds to a face that would probably be partly covered. Vibrations are taken on a rigid slab, so by the reduced mass the stretch of a bond to one of its N, other than H's, can be a quarter or more too low. The film is taken to be this form of the crystal, though it may grow in another, or be amorphous.", "method": "Plane-wave PAW DFT in our DFT code. rev-vdW-DF2 made the structures and vibrations, from starts that learned potentials proposed, and r²SCAN+rVV10, optB88-vdW and RPBE are single points on those structures. optB88-vdW is close kin to rev-vdW-DF2, so their agreement shows little, and RPBE has no dispersion, so it binds large fragments too weakly. A star marks what is adsorbed. Each fragment is alone in its cell on a clean face, where a film that grows is crowded and rough. Energies are electronic, with no zero-point energy unless they say so. The slab is Mo72N36, with its lowest 72 atoms held, in a cell of 1.08 nm² by 27.5 Å, with a dipole correction. Its k-mesh is 2×2 shifted for structures and 3×3 shifted for energies, which are extrapolated from a Gaussian smearing of 0.2 eV. Each energy had a search for lower electronic states. rev-vdW-DF2's also tested for a magnet, and the other methods have spin only where it found one. Wavenumbers are with the slab held still, so by the reduced mass the stretch of a bond to one of its atoms is too low, by up to about half where that atom is much the lighter. Reactants and products are each at their lowest found, and apart, from runs that aren't among those timed here. Atoms count as bonded within 1.22 times the sum of their covalent radii plus 0.1 Å, and hollows of different stacking aren't told apart.", "search": "The learned potential PET-MAD began 18 scans and 40 guesses with the bonds half made, and refined the lowest, which it also tried at 24 other places. Another learned potential climbed from 32 copies of the lowest tops. DFT tried 3 of the lowest paths, and a lower one may exist. Moves between sites and conformers are taken to be faster than the step. One calculator jumped between all these structures, which is the likely cause of any warning on its trajectory's energy.", "known_errors": ["Against 15 barriers of small molecules on Ru, Rh, Ir and NiAl, derived from measurements (three are those of functionals that match molecular beams, one of them RPBE), the mean absolute error was 0.41 eV (46% of the mean size) in rev-vdW-DF2, 0.50 (55%) in r²SCAN+rVV10, 0.35 (39%) in optB88-vdW and 0.16 (18%) in RPBE. On average rev-vdW-DF2 put the 7 from the gas 0.56 eV (77%) too low, the 5 splittings on the surface 0.29 eV (31%) too low and the 3 recombinations 0.28 eV (22%) too high. In rev-vdW-DF2, 29 differences between them of over 0.2 eV (0.87 on average) were 58% off, and 86% had the right sign. So rev-vdW-DF2 missed our pass mark (0.2 eV and 25%, with differences under 50% off and 85% right in sign). RPBE met it. Trends between faces are barely tested. No measured case had a halogen, a precursor or a large ligand, or was on Mo or a silicide.", "In all 26 whole reactions that were checked against tabulated enthalpies (of metal halides, carbonyls and RuO₄), all four methods put the way from the gaseous precursor to the film too far uphill, by a mean 1.6 to 1.9 eV a molecule (47% to 57% of the mean size). Their spread doesn't show this error, and how it's shared among the steps is unknown.", "A random 162 steps were searched again on PET-MAD alone, about three times as hard and from another seed. In rev-vdW-DF2 its top was over 0.1 eV lower (about 14% of a typical barrier) in 24, and that much higher in 11. Only 10 of the lower ones were converged saddles that lead to the products, and those were at most 0.5 eV lower.", "As a test of the program alone, VASP made r²SCAN+rVV10 single points on the same structures for 1099 steps of smaller fragments without spin. Its barriers differed from our DFT code's by a mean 0.004 eV (0.6% of their mean size), and by at most 0.03."], "outcome": "The top is a saddle that was converged on DFT's forces, with a negative curvature along its mode. DFT relaxations from its two sides gave the structures before and after it. Those could stop at 0.05 eV/Å, so either may be a shelf and no true minimum.", "top_above_the_reactants_eV": {"rev-vdW-DF2": 0.17, "r²SCAN+rVV10": 0.25, "optB88-vdW": 0.2, "RPBE": 0.24, "range": "0.08 eV, 37% of their mean size (0.08 eV without RPBE)"}, "reaction_energy_eV": {"rev-vdW-DF2": -0.16, "r²SCAN+rVV10": -0.17, "optB88-vdW": -0.16, "RPBE": -0.08, "range": "0.09 eV, 63% of their mean size (0.01 eV without RPBE)", "signs": "agree"}, "rates": {"about": "By transition-state theory, at kT/h over the highest in free energy of the top and the two sides, with no tunnelling, diffusion or count of equivalent paths. Where two fragments meet, a constant is per site, and is to be multiplied by both coverages. The adsorbate's atoms vibrate harmonically on a rigid slab, with imaginary modes and those under 50 cm⁻¹ raised to that, which understates the entropy of what is loosely bound.", "°C": [200, 300, 400], "forward": {"rev-vdW-DF2_zero_point_change_to_the_top_eV": -0.06, "rev-vdW-DF2_prefactor_over_the_top_at_300_°C_per_s": "2.1e+12", "log10_rate_constant_per_s": {"rev-vdW-DF2": [11.1, 11.3, 11.5], "r²SCAN+rVV10": [10.3, 10.7, 10.9], "optB88-vdW": [10.8, 11.1, 11.3], "RPBE": [10.3, 10.7, 11.0], "range": [0.8, 0.6, 0.6], "range_without_RPBE": [0.8, 0.6, 0.6]}}, "backward": {"rev-vdW-DF2_zero_point_change_to_the_top_eV": -0.05, "rev-vdW-DF2_prefactor_over_the_top_at_300_°C_per_s": "3.9e+12", "log10_rate_constant_per_s": {"rev-vdW-DF2": [9.6, 10.1, 10.5], "r²SCAN+rVV10": [8.7, 9.4, 9.9], "optB88-vdW": [9.4, 9.9, 10.4], "RPBE": [9.7, 10.2, 10.6], "range": [1.0, 0.8, 0.7], "range_without_RPBE": [0.9, 0.7, 0.6]}}}, "in_rev-vdW-DF2": {"apart": {"Mo(HBr)(NH)Br2*": "Mo to 4 Mo and 1 N; Br to 1 Mo (×2); N to 2 Mo", "Mo(NH)Br2*": "Mo to 4 Mo and 1 N; Br to 1 Mo (×2); N to 2 Mo", "HBr*": "Br to 1 Mo"}, "along_the_path": {"before": {"eV_against_the_top_on_the_structures_mesh": -0.03, "parting_Mo1–Br2_Å": 2.93, "bonded": "Mo to 4 Mo; Br to 1 Mo (×3); N to 1 Mo"}, "top": {"eV_against_the_top_on_the_structures_mesh": 0.0, "parting_Mo1–Br2_Å": 3.47, "bonded": "Mo to 4 Mo; Br to 1 Mo (×3); N to 1 Mo"}, "after": {"eV_against_the_top_on_the_structures_mesh": -0.02, "parting_Mo1–Br2_Å": 3.94, "bonded": "Mo to 4 Mo; Br to 2 Mo; Br to 1 Mo (×2); N to 1 Mo"}}, "at_the_top": {"bonds_to_the_slab_Å": {"Mo1–Mo(s)": [2.69, 2.82, 2.85, 3.18], "Br2–Mo(s)": [2.81], "Br4–Mo(s)": [2.69], "Br5–Mo(s)": [2.74], "N6–Mo(s)": [2.03]}, "own_bonds_Å": {"Br2–H3": 1.51, "Mo1–Br4": 2.55, "Mo1–Br5": 2.61, "Mo1–N6": 1.83, "N6–H7": 1.03}, "bader_charge_e": -0.87, "bader_charges_e": {"Mo1": 0.94, "Br2": -0.26, "H3": 0.19, "Br4": -0.52, "Br5": -0.5, "N6": -1.1, "H7": 0.38}, "work_function_eV": {"clean": 4.15, "with_it": 3.86}, "d_band_centre_of_the_bonded_atoms_when_clean_eV": -0.3, "largest_move_of_a_slab_atom_Å": 0.14, "wavenumbers_cm-1": "7 47 60 68 76 88 93 109 115 132 168 207 231 364 410 456 485 666 769 1727 3312", "structure_Å": "Mo1 0.00 0.00 1.73; Br2 2.65 2.15 2.36; H3 2.65 0.69 2.74; Br4 -1.31 2.06 2.46; Br5 2.08 -1.36 2.52; N6 -1.29 -1.30 1.75; H7 -1.83 -1.78 2.49; Mo(s) 1.77 1.71 -0.28; Mo(s) -1.26 -1.28 -0.28; Mo(s) -1.19 1.68 -0.19; Mo(s) 1.69 -1.25 -0.20"}}, "doubts": ["Some of these results are doubtful; see the notes after them."], "notes_on_the_results": {"doubts": ["On a rigid slab the saddle has no imaginary mode, so its lowest one is left out of the rates."]}, "run_times": ["a search for a fragment's poses with the learned potential PET-MAD (115 atoms): 1,043 s on 16 vCPUs (AMD EPYC).", "a search for a step's saddles with the learned potential PET-MAD (115 atoms): 2,530 s on 16 vCPUs (AMD EPYC).", "rev-vdW-DF2 search for a saddle and its ends in our DFT code, with the learned potential PET-MAD choosing the steps, 2 runs (115 atoms): 1,210 to 4,703 s each on 16 vCPUs (Intel Xeon).", "rev-vdW-DF2 relaxation of a slab in our DFT code (108 atoms): 56 s on 16 vCPUs (AMD EPYC).", "rev-vdW-DF2 single point on a slab in our DFT code, with a search for lower electronic states, 3 runs (108 to 115 atoms): 31 to 1,487 s each on 16 vCPUs (AMD EPYC, Intel Xeon).", "r²SCAN+rVV10 single point on a slab in our DFT code, with a search for lower electronic states, 2 runs (108 to 115 atoms): 227 to 402 s each on 16 vCPUs (AMD EPYC, Intel Xeon).", "optB88-vdW single point on a slab in our DFT code, with a search for lower electronic states, 2 runs (108 to 115 atoms): 95 to 224 s each on 16 vCPUs (Intel Xeon).", "RPBE single point on a slab in our DFT code, with a search for lower electronic states, 2 runs (108 to 115 atoms): 122 to 208 s each on 16 vCPUs (Intel Xeon).", "searches for saddles and their ends with a learned potential, and not DFT (115 atoms): 29 s on one shared H100.", "rev-vdW-DF2 force constants of an adsorbate by finite differences in our DFT code, 2 runs (115 atoms): 337 to 575 s each on 16 vCPUs (AMD EPYC)."]}